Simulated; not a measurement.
{"series": "Decomposition of M(EtCp)(cod) in the gas", "what_changes": "the metal M", "about": "These values are gathered from the members' own records, and the series may have further members that aren't given here. A pair of members is compared in the methods that have both. The methods disagree on it if two put it in opposite orders, each by more than any stated margin, and it's otherwise too close to tell if one is within that margin. Signs are counted likewise. A percentage is null where the mean size is within the margin. Agreement between methods doesn't show that they're right.", "quantities": [{"quantity": "log10 of the forward rate per second of the first step of decomposition, or of a ceiling on it, at 300 °C", "methods_and_checks": ["Single points in Gaussian bases in the DFT code, on PBE0-D3(BJ) structures, for the single steps that a search with the learned potential OrbMol-v2 found likeliest. Saddles have transition-state theory's rates, and bonds that break without one a ceiling, from rejoining at every collision. The rates are for 10 Pa of the vapour in 100 Pa of N2, and are forward ones alone, so less is lost where the products rejoin. Surfaces, chains and routes of several steps aren't counted, and can be far faster. Against 5 measured rates of silanes' and aluminium alkyls' eliminations at high pressure, the rates were off by a mean factor of 18.1 in ωB97M-V, 19.8 in PBE0-D3(BJ) and 86.0 in r²SCAN-D4. As free-energy barriers, in ωB97M-V, 8 differences between them of over 0.2 eV (0.68 on average) were 29% off, and 100% had the right sign. So ωB97M-V missed our pass mark (tenfold, with differences under 50% off and 85% right in sign). No transition metal's rate was checked, nor the slowing at low pressure."], "members": [{"member": "Rh(EtCp)(cod)", "note": "In ωB97M-V at 300 °C the fastest is Rh(EtCp)(cod) → Rh(EtCp) + cod, which has only a ceiling. It's for single molecules, with no oligomer counted. Its own record has doubts.", "ωB97M-V": -9.0, "PBE0-D3(BJ)": -10.0, "r²SCAN-D4": -7.2, "ωB97M(2)": -11.7}, {"member": "Ir(EtCp)(cod)", "note": "In ωB97M-V at 300 °C the fastest is Ir(EtCp)(cod) → Ir(cyclo[C(CH2)CHCHCHCH])(cod) + CH3, which has only a ceiling. It's for single molecules, with no oligomer counted. Its own record has doubts.", "ωB97M-V": -12.0, "PBE0-D3(BJ)": -10.6, "r²SCAN-D4": -7.7, "ωB97M(2)": -12.2}], "agreement": {"margin": 0.5, "all methods": {"on_each_member's_sign": {"agree": 2, "disagree": 0}, "on_each_pair's_order": {"agree": 0, "disagree": 0, "too_close_to_tell": 1}}, "PBE0-D3(BJ) against ωB97M-V": {"on_each_member's_sign": {"agree": 2, "disagree": 0}, "on_each_pair's_order": {"agree": 1, "disagree": 0}, "mean_difference": 0.2, "mean_absolute_difference_as_percent_of_the_mean_size": 11.4, "mean_absolute_difference_in_changes_between_members_as_percent_of_their_mean_size": 80.0}, "r²SCAN-D4 against ωB97M-V": {"on_each_member's_sign": {"agree": 2, "disagree": 0}, "on_each_pair's_order": {"agree": 0, "disagree": 0, "too_close_to_tell": 1}, "mean_difference": 3.05, "mean_absolute_difference_as_percent_of_the_mean_size": 29.0, "mean_absolute_difference_in_changes_between_members_as_percent_of_their_mean_size": 83.3}, "ωB97M(2) against ωB97M-V": {"on_each_member's_sign": {"agree": 2, "disagree": 0}, "on_each_pair's_order": {"agree": 0, "disagree": 0, "too_close_to_tell": 1}, "mean_difference": -1.45, "mean_absolute_difference_as_percent_of_the_mean_size": 13.8, "mean_absolute_difference_in_changes_between_members_as_percent_of_their_mean_size": 83.3}}}]}